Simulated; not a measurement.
{"formula": "Y5CuBi3", "space_group": "P-62m", "property": "electric field gradients and quadrupole couplings", "method": {"name": "r²SCAN+rVV10", "program": "dft", "known_error": "In our tests on 74 crystals, none a known magnet or with a U, 83 quadrupole couplings lay typically 10% from the measured ones, but small ones can be far off, and in four salts with nearly degenerate d orbitals Fe's Mössbauer splittings were mostly 1.6 to 3 times too large."}, "notes": ["The gradients are for atoms at rest. Vzz is the tensor's principal value of largest size. A coupling is the size of eQVzz/h, for the isotope's tabulated quadrupole moment Q (Stone, IAEA, INDC(NDS)-0833, 2021, and for Bi arXiv:2503.19488). A site's number counts its element's sites in the structure's order. The gradients are calculated with harder PAW data than usual, which can change the gradients at elements other than Bi by about a tenth.", "Spin–orbit coupling is left out, which can move the gradients at and beside Bi. In our tests it moved some heavy elements' by next to nothing, and Bi's in Bi₂Se₃ by over half.", "The gradients are those of the magnetic state, whose order, uneven filling of the orbitals or slight distortion can give a site a gradient or an asymmetry that the structure's symmetry forbids. Where it makes a site's atoms differ, the largest is given. An NQR line leaves out the hyperfine field of that order, which would split it.", "The remaining notes are on the crystal's structure and ground state.", "r²SCAN+rVV10 can give a metal moments that are too large, or that the real one lacks, and can choose the wrong order."], "caution": "Some of these results are doubtful; see the notes after them.", "structure": {"cell": {"a": 9.247, "c": 6.425}, "sites": [["Y", "3f", 0.2437, 0, 0], ["Y", "3g", 0.7376, 0, 0.5], ["Y", "4h", "1/3", "2/3", 0.2506], ["Cu", "2e", 0, 0, 0.2862], ["Bi", "3f", 0.6089, 0, 0], ["Bi", "3g", 0.3834, 0, 0.5]], "relaxed_in": "r²SCAN+rVV10", "starting_structure": "a guess, made by putting other elements into another crystal's structure, and relaxing or resizing it with learned potentials"}, "values": {"sites": {"Y1": {"Vzz_1e21_V_per_m2": 2.45, "asymmetry": 0.75}, "Y2": {"Vzz_1e21_V_per_m2": 3.49, "asymmetry": 0.82}, "Y3": {"Vzz_1e21_V_per_m2": 2.11, "asymmetry": 0.0}, "Cu": {"Vzz_1e21_V_per_m2": -4.58, "asymmetry": 0.0, "isotope": "63Cu", "quadrupole_coupling_size_MHz": 24.4, "highest_NQR_line_MHz": 12.2}, "Bi1": {"Vzz_1e21_V_per_m2": 10.9, "asymmetry": 0.4, "Vzz_axis": "along c", "isotope": "209Bi", "quadrupole_coupling_size_MHz": 111, "highest_NQR_line_MHz": 18.3}, "Bi2": {"Vzz_1e21_V_per_m2": 11.6, "asymmetry": 0.52, "Vzz_axis": "along c", "isotope": "209Bi", "quadrupole_coupling_size_MHz": 119, "highest_NQR_line_MHz": 19.3}}}, "ground_state": {"method": "r²SCAN+rVV10", "program": "dft", "energy_above_hull_meV_per_atom": 38, "magnetic_order": "ferromagnetic"}, "notes_on_the_results": {"notes": ["By Löwdin's projections, Bi1's p orbital along the axis of Vzz holds 1.25 electrons, and the two across it 1.28 each on average; Bi2's p orbital along the axis of Vzz holds 1.25 electrons, and the two across it 1.27 each on average. These counts move charge from anions to cations, so they compare only between sites with like neighbours, and to about 0.03 electron. In our tests an imbalance of under 0.2 electron followed the gradient poorly.", "At Y1, Y2, Y3 and Cu, a coarser mesh of k-points may change the gradient by up to a quarter, or by 0.04 × 10²¹ V/m² where it is small.", "Where the asymmetry is near 1, Vzz's sign and axis say little."]}, "run_times": {"this_property": ["r²SCAN+rVV10 single point with electric field gradients, 2 runs (18 atoms, spin-polarised, 800 eV cutoff): 3.9 min (216 k-points) and 7.1 min (490 k-points) on 16 vCPUs (AMD EPYC).", "r²SCAN+rVV10 single point (18 atoms, 288 k-points, spin-polarised): 3.6 min on 16 vCPUs (Intel Xeon).", "Together these used 3.9 vCPU-hours."]}}